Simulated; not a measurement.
{"formula": "TlSnHF6", "space_group": "P1", "property": "relaxed structure and formation energy", "method": {"name": "r²SCAN", "program": "our DFT code", "known_error": "On oxides and halides in our tests, it missed measured formation enthalpies by 0.07 eV per atom and volumes by 1% on average. Its competing phases and elements may have used any of our builds. Put on one zero, their energies agreed within 0.13 meV per atom in nine of ten, but about one magnetic run in fifty ended in another state."}, "notes": ["A learned potential took the relaxation's first steps, and DFT finished it. No distortion of lower symmetry was looked for, except any that an order of spins or orbitals brings, so the crystal may be unstable against one.", "The values with spin–orbit coupling rest on a further run, with no atom moved. All the others leave it out. In our tests on six compounds, our DFT code and VASP differed by 0.01 eV per atom on average in the coupling's effect on the formation energy.", "The hull is built from a list of measured and predicted phases of these elements, in the same method. Most of those were relaxed by a learned potential and then loosely by DFT, which in a few left the potential's cell as it was.", "Without spin–orbit coupling, which lowers free atoms of Tl, Pb, Bi and Po, the cohesive energy is too high.", "A label such as F1 counts that element's sites, in the structure's order.", "Our list of phases has no other structure of this formula, so none was compared.", "Without spin–orbit coupling, the gap in r²SCAN of a halide of Tl or Pb is typically about 10% too narrow."], "caution": "Some of these results are doubtful; see the notes after them.", "values": {"formation_energy_eV_per_atom": -2.311, "energy_above_hull_meV_per_atom": 27, "cohesive_energy_eV_per_atom": 3.75, "band_gap_eV": 4.74, "gap_is_direct": false, "least_direct_gap_eV": 4.95, "density_g_per_cm3": 5.11, "volume_Å3_per_atom": 15.82, "magnetic_order": "none", "formation_energy_with_spin_orbit_eV_per_atom": -2.285, "band_gap_with_spin_orbit_eV": 4.68, "least_direct_gap_with_spin_orbit_eV": 4.89, "dimensions_of_bonding": 3, "is_polar": true, "nearest_neighbours_Å": {"H–F": 1.04, "Sn–F": 1.94, "Tl–F": 2.7}, "neighbours": {"Tl": "9 F at 2.70 to 3.25 Å [1 more F at 3.37 Å]", "Sn": "6 F at 1.94 to 2.16 Å [SnF₆ octahedron, uneven bonds, angles 81 to 101°]", "H": "2 F at 1.04 and 1.28 Å (178° apart)", "F1": "1 H at 1.04 Å, 1 Sn at 2.16 Å and 1 Tl at 3.24 Å (Sn–F–Tl 121°)", "F2": "1 Sn at 1.94 Å and 2 Tl at 2.70 and 3.13 Å", "F3": "1 H at 1.28 Å and 1 Sn at 2.02 Å", "F4": "1 Sn at 1.94 Å and 1 Tl at 2.73 Å (Sn–F–Tl 142°)", "F5 and F6": "1 Sn at 1.95 Å and 2 Tl at 2.83 to 3.12 Å"}, "shortest_distances_of_other_pairs_Å": {"Tl–Sn": 3.73}, "lowest_mixture_of_other_formulas": [{"formula": "TlSnF5", "space_group": "C2/c", "share_of_atoms": 0.778, "formation_energy_eV_per_atom": -2.535, "structure_is_from": "Alexandria"}, {"formula": "HF", "space_group": "Cmc2_1", "share_of_atoms": 0.222, "formation_energy_eV_per_atom": -1.647, "structure_is_from": "our own calculations"}], "energy_above_that_mixture_meV_per_atom": 27}, "structure": {"cell": {"a": 4.787, "b": 5.668, "c": 5.665, "alpha": 91.78, "beta": 93.47, "gamma": 111.65}, "sites": [["Tl", "1a", 0, 0, 0], ["Sn", "1a", 0.7479, 0.3597, 0.5492], ["H", "1a", 0.322, 0.6364, 0.4712], ["F", "1a", 0.1198, 0.6389, 0.3931], ["F", "1a", 0.4697, 0.1002, 0.7279], ["F", "1a", 0.5646, 0.6271, 0.5698], ["F", "1a", 0.5481, 0.2682, 0.2337], ["F", "1a", 0.9929, 0.5204, 0.8393], ["F", "1a", 0.9833, 0.1501, 0.4928]], "relaxed_in": "r²SCAN", "before_relaxation": {"source": "a calculated one from the Alexandria database", "space_group": "P1", "cell": {"a": 4.953, "b": 5.602, "c": 5.917, "alpha": 91.32, "beta": 91.61, "gamma": 106.6}, "sites": [["Tl", "1a", 0, 0, 0], ["Sn", "1a", 0.7073, 0.3348, 0.536], ["H", "1a", 0.257, 0.5846, 0.4239], ["F", "1a", 0.048, 0.5778, 0.3508], ["F", "1a", 0.4559, 0.1103, 0.7422], ["F", "1a", 0.4909, 0.5995, 0.5051], ["F", "1a", 0.526, 0.2005, 0.2419], ["F", "1a", 0.9166, 0.5351, 0.7984], ["F", "1a", 0.9564, 0.1156, 0.5222]]}}, "notes_on_the_results": {"notes": ["The crystal's relaxation moved far from the starting structure.", "Through its 9 F, Tl shares a face with 1 Sn, an edge with 1 Sn, and corners with 6 Tl and 4 Sn. Through its 6 F, Sn shares a face with 1 Tl, an edge with 1 Tl, and corners with 4 Tl.", "The formation energy is relative to hcp Tl, grey Sn, H₂ molecules and F₂ molecules.", "No moments survive from a start with parallel spins.", "The band gap is indirect, from the zone-boundary point k = (0, 0.5, −0.5) to the zone-boundary point k = (0, 0, 0.5). The least direct gap lies at the zone-boundary point k = (0, 0, 0.5). Here k is in the reciprocal axes of the conventional cell."]}, "run_times": {"relaxation_and_ground_state": ["The learned potential PET-MAD, first guess at the structure, which DFT may not use (9 atoms): 14 s on 4 vCPUs (AMD EPYC).", "Our DFT code, r²SCAN single point, 2 runs (9 atoms): 14 s (48 k-points) and 20 s (64 k-points, spin-polarised) on 4 vCPUs (Intel Xeon).", "Our DFT code, r²SCAN relaxation, 3 runs (9 atoms): from 10 s (72 k-points, 2 steps) to 32 s (320 k-points, 2 steps) on 16 vCPUs, summing to 53 s.", "Our DFT code, r²SCAN single point with band energies (9 atoms, 72 k-points, bands at 198 k-points): 15 s on 16 vCPUs (Intel Xeon).", "Our DFT code, r²SCAN single point with band energies (9 atoms, 72 k-points, bands at 29 k-points): 21 s on 4 vCPUs (Intel Xeon).", "Our DFT code, r²SCAN+SOC single point with band energies (9 atoms, 48 k-points, bands at 13 k-points): 10 s on 16 vCPUs (Intel Xeon).", "Together these used 25 vCPU-minutes."]}}